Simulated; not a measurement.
{"formula": "SnS", "space_group": "Pnma", "property": "Seebeck coefficient against doping and temperature", "of": {"carriers": "holes"}, "method": {"name": "Boltzmann equation at a constant relaxation time, on r²SCAN's bands with spin–orbit coupling and without rVV10", "program": "The DFT code and BoltzTraP2 26.3.1", "known_error": "In our tests on 18 doped crystals with gaps under 1 eV in r²SCAN, it missed 76 measured coefficients by 24 μV/K in the median, and nine in ten by under 100. Our checks add no k-points between the lines that a note describes, so a value can occasionally be off by several times what they show, above all where many bands cross near an edge, as in a supercell."}, "notes": ["The undoped values hang on the gap, and the coefficient above all on the assumption that electrons and holes have the same relaxation time. At 300 K they hold only for a perfect crystal, since a real one's defects can outnumber so few carriers.", "Each mass is that of one parabolic band with as many holes and the same conductivity or Seebeck coefficient. Those are of the holes alone, and count the undoped crystal's own among them.", "The values without an axis are for grains of all orientations side by side.", "While one sign of carrier conducts, the coefficient depends on how the relaxation time changes with energy, and not on its length. The second set of values has scattering in proportion to the density of states, which in doped crystals missed measurements by more, nearly always falling short, and sometimes had the wrong sign.", "The highest power factor is sought among the dopings of 10¹⁷ to 10²¹ per cm³ that give the coefficient the carriers' own sign, and leave the Fermi level within 0.5 eV of the gap.", "Doping only moves the Fermi level in the static crystal's bands, which is crude at 10²¹ per cm³. Phonon drag and polarons are left out, and whether the crystal can be so doped or so heated isn't calculated.", "The remaining notes are on the crystal's structure and ground state.", "A crystal with this formula and space group has been made, but this one began from another, predicted structure, and needn't have the same arrangement of atoms."], "caution": "Some of these results are doubtful; see the notes after them.", "values": {"net_doping_per_cm3": [1e+18, 1e+19, 1e+20, 1e+21], "seebeck_coefficient_microvolt_per_K": {"300 K": [405, 214, 75, 17], "600 K": [436, 308, 143, 39], "900 K": [57, 325, 192, 65]}, "seebeck_coefficient_with_scattering_by_density_of_states_microvolt_per_K": {"300 K": [358, 171, 19, -6], "600 K": [323, 243, 73, -6], "900 K": [-110, 214, 118, 1]}, "seebeck_coefficient_by_axis_microvolt_per_K": {"a": {"300 K": [408, 216, 79, 22], "600 K": [444, 314, 150, 44], "900 K": [74, 336, 200, 69]}, "b": {"300 K": [406, 214, 75, 13], "600 K": [470, 309, 141, 31], "900 K": [222, 346, 188, 58]}, "c": {"300 K": [386, 196, 47, 31], "600 K": [183, 276, 116, 67], "900 K": [-319, 118, 177, 103]}}, "conductivity_over_relaxation_time_1e18_per_ohm_m_s": {"300 K": [0.11, 1.1, 9.1, 56], "600 K": [0.11, 0.95, 8.4, 53], "900 K": [0.39, 0.91, 7.7, 50]}, "conductivity_over_relaxation_time_by_axis_1e18_per_ohm_m_s": {"a": {"300 K": [0.11, 1.1, 9.7, 70], "600 K": [0.11, 1.0, 9.1, 67], "900 K": [0.41, 0.98, 8.5, 62]}, "b": {"300 K": [0.19, 1.9, 16, 88], "600 K": [0.18, 1.7, 15, 84], "900 K": [0.51, 1.5, 13, 79]}, "c": {"300 K": [0.027, 0.25, 1.6, 9.1], "600 K": [0.027, 0.19, 1.4, 9.0], "900 K": [0.24, 0.2, 1.2, 8.8]}}, "undoped_seebeck_coefficient_microvolt_per_K": {"300 K": -69, "600 K": -45, "900 K": -40}, "undoped_seebeck_coefficient_with_scattering_by_density_of_states_microvolt_per_K": {"300 K": -372, "600 K": -221, "900 K": -174}, "undoped_seebeck_coefficient_by_axis_microvolt_per_K": {"a": {"300 K": -71, "600 K": -35, "900 K": -24}, "b": {"300 K": 299, "600 K": 182, "900 K": 139}, "c": {"300 K": -673, "600 K": -433, "900 K": -348}}, "undoped_conductivity_over_relaxation_time_1e18_per_ohm_m_s": {"300 K": 0.00019, "600 K": 0.048, "900 K": 0.39}, "undoped_conductivity_over_relaxation_time_by_axis_1e18_per_ohm_m_s": {"a": {"300 K": 0.00019, "600 K": 0.05, "900 K": 0.41}, "b": {"300 K": 0.00023, "600 K": 0.059, "900 K": 0.47}, "c": {"300 K": 0.00014, "600 K": 0.036, "900 K": 0.29}}, "undoped_carriers_of_each_sign_per_cm3": {"300 K": 780000000000000.0, "600 K": 2.2e+17, "900 K": 2e+18}, "fermi_level_below_the_valence_band_top_eV": {"300 K": [-0.06, 0.01, 0.14, 0.47], "600 K": [-0.17, -0.05, 0.11, 0.45], "900 K": [-0.25, -0.13, 0.07, 0.43]}, "conductivity_mass_in_electron_masses": {"300 K": [0.26, 0.26, 0.31, 0.51], "600 K": [0.29, 0.3, 0.33, 0.53], "900 K": [0.34, 0.34, 0.37, 0.57]}, "seebeck_mass_in_electron_masses": {"300 K": [0.5, 0.5, 0.56, 0.58], "600 K": [0.54, 0.55, 0.61, 0.65], "900 K": [0.6, 0.61, 0.64, 0.74]}, "highest_power_factor_over_relaxation_time_1e10_W_per_m_K2_s": {"300 K": null, "600 K": 18, "900 K": 31}, "doping_at_that_power_factor_per_cm3": {"300 K": null, "600 K": 2e+20, "900 K": 2e+20}, "seebeck_coefficient_at_that_power_factor_microvolt_per_K": {"300 K": null, "600 K": 113, "900 K": 140}, "with_a_coefficient_of_at_least_100_microvolt_per_K": {"highest_power_factor_over_relaxation_time_1e10_W_per_m_K2_s": {"300 K": 5.5}, "doping_at_that_power_factor_per_cm3": {"300 K": 2e+19}, "seebeck_coefficient_at_that_power_factor_microvolt_per_K": {"300 K": 147}}, "gap_of_these_bands_eV": 0.47}, "structure": {"cell": {"a": 8.415, "b": 3.935, "c": 5.91}, "sites": [["Sn", "4c", 0.119, 0.25, 0.1781], ["S", "4c", 0.1735, 0.25, 0.618]], "relaxed_in": "r²SCAN+rVV10", "starting_structure": "a calculated one from the Alexandria database"}, "ground_state": {"method": "r²SCAN+rVV10", "program": "dft", "energy_above_hull_meV_per_atom": 11, "magnetic_order": "none"}, "notes_on_the_results": {"notes": ["The undoped crystal's own electrons and holes change the coefficient by 10 μV/K or more up to 10¹⁸ per cm³ at 600 K and up to 10¹⁹ at 900 K, and the second set's often at heavier doping and lower temperature too. Those values hang on the gap, and on giving electrons and holes the same relaxation time. r²SCAN usually makes a gap too narrow. HSE06 gives these bands a gap of 0.66 eV.", "The bands have a gap of 0.47 eV, against a gap of 0.48 eV without spin–orbit coupling.", "Within 0.3 eV of their top, the valence bands have maxima at a point near k = (0, 0, 0.15) (2 valleys) and at the zone-boundary point k = (0, 0, 0.5) (one valley, 0.18 eV lower). Here k is in the reciprocal axes of the conventional cell. Valleys with a barrier of under 15 meV between them count as one. Where two bands cross, the interpolation can make the crossing look like a valley.", "The sums count the calculated bands' states within 1.2 eV of the band edges, with BoltzTraP2's limit on the Fermi function's argument (fd._FD_XMAX) set to 60. For the second set, our script finds the mean squared velocity at each energy in bins of 0.005 meV, on up to eight randomly shifted k-meshes.", "BoltzTraP2 interpolated the bands from 1,210 k-points that symmetry leaves distinct, and misses further points near the edges by about 1 meV. The crystal's lattice planes lie up to 8.4 Å apart, so each k-point near a band edge was put on a line of 12 across the zone, at right angles to those planes. As a check, the sums were repeated with lines of half as many, and with a Fourier series that is smoother from one line to the next, each time with other random shifts. That changes the given tables of Seebeck coefficients and conductivities by 4% or less, with a coefficient's size taken as at least 86 μV/K and at most 500. Any that it changes by over 5%, or doesn't give, is null, as is an axis's coefficient wherever its conductivity is. So is any mass or power factor that rests on one, or itself changes by over 10%, or whose best doping isn't settled.", "The remaining notes are on the crystal's structure and ground state.", "The crystal lies 11 meV per atom above another structure of this formula, a measured one (COD 8104281) in space group Pnma too but with its atoms arranged differently.", "In r²SCAN+rVV10, a gap as narrow as this crystal's is often half the real one, or less."]}, "run_times": {"this_property": ["r²SCAN single point, 2 runs (8 atoms): 7 s (48 k-points) and 12 s (210 k-points) on 4 vCPUs (AMD EPYC).", "r²SCAN single point with band energies (8 atoms, 120 k-points, bands at 139 k-points): 9 s on 16 vCPUs (AMD EPYC).", "r²SCAN single point with band energies, 4 runs (8 atoms, 120 k-points): from 9 s (bands at 18 k-points) to 12 s (bands at 17 k-points) on 4 vCPUs (AMD EPYC), summing to 40 s.", "r²SCAN+SOC single point with band energies, 4 runs (8 atoms, 96 k-points): from 17 s (bands at 48 k-points) to 25 s (bands at 73 k-points) on 16 vCPUs, summing to 84 s.", "r²SCAN+SOC single point with band energies, 4 runs (8 atoms, 96 k-points): from 1.8 min to 3.4 min (both of those: bands at 211 k-points) on 4 vCPUs (Intel Xeon), summing to 11 min.", "BoltzTraP2, band interpolation and Boltzmann transport, 3 runs (8 atoms, 5 bands): from 19 s to 47 s (both of those: 1,210 irreducible k-points) on 4 vCPUs (AMD EPYC), summing to 1.8 min.", "BoltzTraP2, band interpolation and search for valleys (8 atoms, 5 bands, 371 irreducible k-points): 11 s on 4 vCPUs (AMD EPYC).", "Together these used 81 vCPU-minutes."]}}